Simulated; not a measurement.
{"formula": "BaAgIn3", "space_group": "Cmcm", "property": "electric field gradients and quadrupole couplings", "method": {"name": "r²SCAN", "program": "dft", "known_error": "In our tests on 74 crystals, 83 quadrupole couplings of various elements lay typically 10% from the measured ones, and within 25% four times in five, though small ones can be far off."}, "notes": ["The gradients are for atoms at rest. Vzz is the tensor's principal value of largest size. A coupling is the size of eQVzz/h, for the isotope's tabulated quadrupole moment Q (Stone, IAEA, INDC(NDS)-0833, 2021). A site's number counts its element's sites in the structure's order.", "Spin–orbit coupling is left out, which can move the gradients at and beside In. In our tests it moved some heavy elements' by next to nothing, and Bi's in Bi₂Se₃ by over half."], "caution": "Some of these results are doubtful; see the notes after them.", "values": {"sites": {"Ba": {"Vzz_1e21_V_per_m2": 4.18, "asymmetry": 0.06, "isotope": "137Ba", "quadrupole_coupling_size_MHz": 23.8, "highest_NQR_line_MHz": 11.9}, "Ag": {"Vzz_1e21_V_per_m2": -2.91, "asymmetry": 0.77}, "In1": {"Vzz_1e21_V_per_m2": -2.11, "asymmetry": 0.81, "Vzz_axis": "along b (towards a neighbouring Ag)", "isotope": "115In", "quadrupole_coupling_size_MHz": 39.4, "highest_NQR_line_MHz": 6.21}, "In2": {"Vzz_1e21_V_per_m2": -7.51, "asymmetry": 0.01, "Vzz_axis": "along b", "isotope": "115In", "quadrupole_coupling_size_MHz": 140, "highest_NQR_line_MHz": 23.4}}}, "structure": {"cell": {"a": 6.825, "b": 12.206, "c": 6.778}, "sites": [["Ba", "4c", 0, 0.2494, 0.25], ["Ag", "4c", 0, 0.8704, 0.25], ["In", "4c", 0, 0.6437, 0.25], ["In", "8e", 0.2441, 0, 0]], "relaxed_in": "r²SCAN", "starting_structure": "a calculated one from the Open Quantum Materials Database"}, "ground_state": {"method": "r²SCAN", "program": "dft", "energy_above_hull_meV_per_atom": 0, "magnetic_order": "none"}, "notes_on_the_results": {"notes": ["By Löwdin's projections, In1's p orbital along the axis of Vzz holds 0.78 electrons, and the two across it 0.72 each on average; In2's p orbital along the axis of Vzz holds 0.79 electrons, and the two across it 0.65 each on average. These counts move charge from anions to cations, so they compare only between sites with like neighbours, and to about 0.03 electron. In our tests an imbalance of under 0.2 electron followed the gradient poorly.", "At Ba and Ag, a coarser mesh of k-points may change the gradient by up to a quarter, or by 0.04 × 10²¹ V/m² where it is small.", "Where the asymmetry is near 1, Vzz's sign and axis say little."]}, "run_times": {"this_property": ["r²SCAN single point with electric field gradients, 2 runs (10 atoms): 15 s (672 k-points) and 23 s (1,536 k-points) on 16 vCPUs (AMD EPYC).", "r²SCAN single point (10 atoms, 300 k-points): 37 s on 4 vCPUs (AMD EPYC).", "Together these used 13 vCPU-minutes."]}}